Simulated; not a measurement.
{"film": "amorphous In–Ga–Zn oxide (In:Ga:Zn = 10:1:1)", "defect": "an oxygen vacancy", "method": "Plane-wave PAW DFT in VASP 6.6.1, with the potentials In_d, Ga_d_GW, Zn, O and H, at 450 eV, in a periodic amorphous cell of about 72 metal atoms, made self-consistent at the one k-point (¼, ¼, ¼). Each run begins with a rough one in PBEsol, which in a charged cell gives a BRMIX warning, as it starts from neutral atoms. Every run is a single point at a structure that r²SCAN relaxed in our DFT code, in a cell that a learned potential had quenched. A defect's structure is a minimum from a search about one site. It needn't be the lowest there, nor its charge the stable one. The cell has one defect for about 100 O, and a uniform background cancels any charge. Its O are matched to the perfect film's by the least movement, which also names any vacant site, and a distance from the defect is from the nearest of that site and its H. r²SCAN and LAK are meta-GGAs, and HSE06 is a screened hybrid. A quadrupole coupling, as NMR sees it, is C_Q = eQV_zz/h, where V_zz is the largest principal value in size of the electric field gradient at the nucleus, with the atoms at rest and no spin. η is that tensor's asymmetry, from 0 to 1, and near 1 the sign of C_Q means little. Q is 2.85783 for ²H, −25.58 for ¹⁷O, 772 for ¹¹⁵In, 107 for ⁷¹Ga and 122 for ⁶⁷Zn, in mb (Pyykkö, Mol. Phys. 116, 1328, 2018), the last good to 8%. The cores are frozen, so their polarisation is left out. The atoms described are any H, any hydroxyl's O, the nearest metal to any H on metal and, where electrons are trapped, the nearby metal or pair of metals whose spheres gain most s electrons in r²SCAN. Beside an H, those must also match the metals that hold the electrons in our DFT code. If that leaves no O or no metal, the most changed one is added, which is that within 4 Å whose 1s level the defect moves most, up or down. In, Ga and Zn count as bonded to O within 2.65, 2.35 and 2.5 Å, and to H within 2.45, 2.2 and 2.25, and H to O within 1.3.", "film's_making": "The film is modelled by 7 cubic, periodic and stoichiometric cells of 177 atoms, with no surface and no hydrogen of their own. A learned potential cooled each from a melt, at 30 K/ps from 1,900 to 700 K, at no pressure. Most compositions were cooled more slowly, but those like this one then tend to crystallise. 1 more of this film's cells was dropped for beginning to crystallise. r²SCAN relaxed the cells to zero pressure, though a cube keeps a shear stress of about 1 GPa, and aged them: it put a vacancy (neutral, and +2) or a proton at each O, or a hydride beside each metal atom, relaxed, undid that and relaxed again, and kept any form that was over 0.04 eV lower with no O–O or metal–metal bond. A wider search can still find lower ones. A sputtered or ALD film isn't made so, and its structure may differ.", "known_errors": "Against PySCF's r²SCAN with all electrons in 11 small molecules, the gradients at In, Ga and Zn were on average 10 to 12% too small with the usual potentials, and 2 to 4% with semicore ones, which free the next s and p shells. With either they were about 4% too small at O, and 3% too large at H. In four cells of amorphous InGaZnO₄, semicore potentials raised In's by 10%, Ga's by 9% and Zn's by 4%. No value here is corrected for that. In five defects' cells with the usual potentials, a cutoff of 600 eV or four k-points moved an element's in r²SCAN by under 1% on average. No larger cell was tried, and no second code has repeated a film.", "lab_check": "Against seven measured couplings of Zn, Ga and O in crystalline oxides and hydroxides, r²SCAN's median miss was 20%, which misses our bar of 15%, LAK's 20% and HSE06's 18%. r²SCAN's were 20 to 26% too small at three Ga, 43% at the one Zn, and up to 17% too large at three O. With semicore potentials, which we tried afterwards, its median miss was 18%. We found none at In or H, or in a film.", "series": "Quadrupole couplings: oxygen vacancies in amorphous In–Ga–Zn oxide (In:Ga:Zn = 10:1:1)", "cell": {"name": "cell 7, site 128", "atoms_with_no_defect": "In60 Ga6 Zn6 O105", "side_Å": 13.43, "film's_density_g/cm³": 6.57}, "charge": "0", "metals_about_the_vacant_site_in_the_perfect_film": "In2Ga", "atoms_within_4_Å_of_the_defect_or_described_below,_by_their_numbers_in_this_cell,_xyz_in_Å": "the vacant site: 0.00 0.00 0.00; In 10: -0.55 0.63 1.44; Ga 65: 1.10 1.25 -0.71; In 18: -0.47 -2.42 -0.85; O 139: 0.17 2.32 -1.93; O 72: 1.47 -2.37 -1.31; O 167: -1.39 -2.61 0.95; O 85: -0.94 2.86 0.91; O 75: 2.10 0.63 -2.27; O 88: 1.88 2.63 0.25; O 165: -0.99 -0.77 3.01; O 94: -2.74 0.76 1.61; O 142: -1.94 -1.69 -2.11; O 133: 0.87 1.68 2.87; O 103: -2.90 1.06 -1.84; Zn 71: -1.51 1.75 -2.90; Ga 61: -3.38 -0.66 -1.59; In 28: -2.76 -1.52 2.15; In 46: 1.87 -1.50 -3.13", "nuclei": [{"nucleus": "¹⁷O of atom 103", "is": "the most changed O within 4 Å", "neighbours_(and_how_many_O_each_metal_has)": "Ga at 1.81 Å (4 O), Zn at 1.88 Å (4 O), In at 2.15 Å (5 O)", "from_the_defect_Å": 3.6, "in_the_perfect_film": "Ga at 1.87 Å (4 O), Zn at 1.89 Å (4 O), In at 2.24 Å (5 O), In at 2.55 Å (5 O)", "moved_from_there_Å": 1.06, "in_the_perfect_film_in_r²SCAN": {"C_Q_MHz": -1.62, "η": 0.33}, "C_Q_MHz": {"r²SCAN": 4.81, "LAK": 4.41, "HSE06": 5.04}, "η": {"r²SCAN": 0.37, "LAK": 0.35, "HSE06": 0.39}}, {"nucleus": "¹¹⁵In of atom 10", "is": "a metal with a share of the trapped electrons", "neighbours": "O at 2.15, 2.20, 2.28 and 2.33 Å; nearest metal Ga at 2.78 Å", "from_the_defect_Å": 1.67, "in_the_perfect_film": "O at 2.06, 2.13, 2.17, 2.24, 2.26 and 2.49 Å; nearest metal In at 3.08 Å", "moved_from_there_Å": 0.48, "s_electrons_gained_in_r²SCAN": 0.12, "in_the_perfect_film_in_r²SCAN": {"C_Q_MHz": -167, "η": 0.21}, "C_Q_MHz": {"r²SCAN": -247, "LAK": -254, "HSE06": -268}, "η": {"r²SCAN": 0.42, "LAK": 0.4, "HSE06": 0.41}}, {"nucleus": "⁷¹Ga of atom 65", "is": "a metal with a share of the trapped electrons", "neighbours": "O at 1.86, 1.88 and 1.96 Å; nearest metal In at 2.78 Å", "from_the_defect_Å": 1.81, "in_the_perfect_film": "O at 1.82, 1.84, 1.87 and 1.91 Å; nearest metal In at 3.11 Å", "moved_from_there_Å": 0.1, "s_electrons_gained_in_r²SCAN": 0.08, "in_the_perfect_film_in_r²SCAN": {"C_Q_MHz": 17.9, "η": 0.08}, "C_Q_MHz": {"r²SCAN": 16.5, "LAK": 17.0, "HSE06": 16.9}, "η": {"r²SCAN": 0.44, "LAK": 0.47, "HSE06": 0.44}}], "other_atoms_within_4_Å": {"columns": "the atom (and its neighbours), its distance from the defect in Å, C_Q in MHz in the perfect film in r²SCAN, the same here in r²SCAN, LAK and HSE06, and η here in r²SCAN", "rows": ["In 18 (4 O, was 5 O) 2.61 133 -310 -306 -329 0.76", "O 139 (In2GaZn) 3.03 -1.18 -1.67 -1.58 -1.73 0.77", "O 72 (In3) 3.08 5.51 5.46 4.99 5.77 0.33", "O 167 (In3Zn) 3.11 2.53 2.74 2.57 -2.86 0.97", "O 85 (In4) 3.15 -3.60 -3.34 -3.19 -3.51 0.44", "O 75 (In2GaZn) 3.16 -2.46 -2.84 -2.76 -2.86 0.21", "O 88 (In2Ga) 3.24 -5.11 -4.51 -4.23 -4.70 0.80", "O 165 (In3) 3.26 5.52 5.67 5.27 5.96 0.53", "O 94 (In4, was In3) 3.27 5.33 5.61 5.27 5.93 0.56", "O 142 (In2Ga) 3.33 5.13 4.88 4.61 5.04 0.59", "O 133 (In4) 3.44 -2.95 -2.58 2.46 -2.71 1.00", "Zn 71 (4 O) 3.71 30.3 -24.8 -24.8 -26.2 0.51", "Ga 61 (4 O) 3.80 -10.7 15.1 15.0 15.8 0.18", "In 28 (6 O, was 5 O) 3.82 301 310 306 324 0.03", "In 46 (5 O) 3.95 239 -187 -187 -199 0.84"]}, "run_times": ["r²SCAN ground state, with core levels and field gradients, in VASP, 2 runs (176 to 177 atoms): 530 to 959 s each on 16 vCPUs (AMD EPYC, Intel Xeon).", "LAK ground state, with core levels and field gradients, in VASP (176 atoms): 651 s on 16 vCPUs (AMD EPYC).", "HSE06 ground state, with core levels and field gradients, in VASP (176 atoms): 2,873 s on 16 vCPUs (Intel Xeon)."]}